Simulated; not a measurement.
{"formula": "Pd2InGa5", "space_group": "Immm", "property": "Bader charges", "method": {"name": "r²SCAN, with Bader's analysis of the density", "program": "our DFT code", "known_error": "In our tests on over 100 crystals, our DFT code's and VASP's mean charges of an element differed by 0.01 e in the median, and by about 0.3 e at most, in perchlorates, where our DFT code's match a calculation with all the electrons."}, "notes": ["A Bader charge is not an oxidation state: in a salt it's usually smaller, and in an alloy it also counts how the atoms share the space.", "Our own script averages the atoms' charges, and gives any maximum of the density on a bond between two like atoms of a non-metal or metalloid to those atoms.", "Electrons between the atoms, as in an electride, count as an atom's unless the density has a maximum there."], "values": {"mean_charges_e": {"Pd": -0.85, "In": 0.58, "Ga": 0.22}, "mean_basin_volumes_Å3": {"Pd": 19.3, "In": 20.6, "Ga": 16.1}}, "structure": {"cell": {"a": 3.743, "b": 8.148, "c": 9.154}, "sites": [["Pd", "4i", 0, 0, 0.2262], ["In", "2b", 0, 0.5, 0.5], ["Ga", "2c", 0.5, 0.5, 0], ["Ga", "8l", 0, 0.3089, 0.15]], "relaxed_in": "r²SCAN", "starting_structure": "a calculated one from the Alexandria database"}, "ground_state": {"method": "r²SCAN", "program": "our DFT code", "energy_above_hull_meV_per_atom": 60, "magnetic_order": "none"}, "run_times": {"this_property": ["Our DFT code, r²SCAN single point with Bader charges (8 atoms, 640 k-points): 36 s on 4 vCPUs (AMD EPYC)."]}}